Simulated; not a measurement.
{"formula": "LaPt2Ga2", "space_group": "P4/nmm", "property": "orbital make-up of the electronic states", "method": {"name": "r²SCAN, with Löwdin's projections of the states", "program": "our DFT code", "known_error": "In our tests on 61 crystals, our DFT code and VASP agreed within 0.05 eV on a centre and 1 point on a share nine times in ten, but another choice of orbitals often changes a share by 10 to 60% of itself, and typically moves a centre by 0.1 eV, or by 0.3 for an early metal's d and 0.7 for a metal's p."}, "notes": ["Our DFT code projects the states on free atoms' orbitals, made orthogonal by Löwdin's method, and our own script averages over energy, so counts and shares are approximate.", "A shell's centre is the mean energy of the middle 80% of its filled states, over all its element's atoms, and its marks are the means around their 10% and 90% points. Its count includes its share of the bonds, so a formally empty shell has one too.", "Energies are from the Fermi level, and states are counted down to −12 eV, or −17 for La 5d, Ga 4s and Ga 4p. A shell may have gaps between its marks, so its centre is a mean and needn't be a level. Weight in a distant band can pull a mark far out, and the centre too.", "Densities of states are of both spins, and are converged to about 5%, except beside narrow peaks and in dips. Those at the Fermi level are averaged over about 0.1 eV, so beside a steep edge they take in its tail.", "The rest of the states lies in shells that aren't named, such as most elements' outer s, or in no orbital, as between the atoms. Most metals' empty p shells aren't projected on, so their neighbours' counts and shares take in part of that weight.", "The d shell of La is wide enough to take in part of the neighbours' states, so its weight in the filled states and at the Fermi level can be too high.", "The f shell of La is empty in the free atom, so its count is mixed in from other states, and its weight in the filled states and at the Fermi level depends much on the projection.", "These states are calculated without spin–orbit coupling, which would split Pt 5d."], "values": {"filled_shells": {"La 5d": {"electrons_per_atom": 2.0, "centre_eV": -2.78, "lower_mark_eV": -7.1, "upper_mark_eV": -0.2}, "La 4f": {"electrons_per_atom": 0.2, "centre_eV": -2.03, "lower_mark_eV": -4.9, "upper_mark_eV": -0.2}, "Pt 5d": {"electrons_per_atom": 8.9, "centre_eV": -3.56, "lower_mark_eV": -5.2, "upper_mark_eV": -2.1}, "Ga 4s": {"electrons_per_atom": 1.2, "centre_eV": -6.8, "lower_mark_eV": -8.9, "upper_mark_eV": -1.6}, "Ga 4p": {"electrons_per_atom": 2.1, "centre_eV": -3.25, "lower_mark_eV": -6.5, "upper_mark_eV": -0.3}}, "states_at_the_fermi_level_per_eV_per_atom": 0.67, "mean_states_per_eV_per_atom_in_ranges_from_the_fermi_level": {"−1.5 to 0 eV": 0.47, "−0.3 to 0 eV": 0.79, "0 to 0.3 eV": 0.57, "0 to 1.5 eV": 0.47}, "shares_at_the_fermi_level_percent": {"Ga 4p": 35, "La 5d": 26, "Pt 5d": 23, "Ga 4s": 4, "La 4f": 3, "the rest": 8}, "states_at_the_fermi_level_per_eV_per_atom_of_its_element": {"La 5d": 0.88, "La 4f": 0.11, "Pt 5d": 0.39, "Ga 4s": 0.067, "Ga 4p": 0.58}}, "structure": {"origin_choice": 2, "cell": {"a": 4.373, "c": 10.218}, "sites": [["La", "2c", 0.25, 0.25, 0.253], ["Pt", "2a", 0.75, 0.25, 0], ["Pt", "2c", 0.25, 0.25, 0.63], ["Ga", "2b", 0.75, 0.25, 0.5], ["Ga", "2c", 0.25, 0.25, 0.8735]], "relaxed_in": "r²SCAN", "starting_structure": "a calculated one from the Alexandria database"}, "ground_state": {"method": "r²SCAN", "program": "our DFT code", "energy_above_hull_meV_per_atom": 0, "magnetic_order": "none"}, "notes_on_the_results": {"notes": ["Within 1.5 eV of the Fermi level the density of states, per eV and atom and averaged over about 0.1 eV, is highest (0.84) at −0.15 eV. It stays above half of that from −0.47 to +0.93 eV. Within 1.5 eV of the Fermi level it is lowest (0.24) at −1.35 eV."]}, "run_times": {"this_property": ["Our DFT code, r²SCAN single point with density of states (10 atoms, 256 k-points, 1,575-point k-mesh for the density of states): 19 s on 16 vCPUs (AMD EPYC)."]}}